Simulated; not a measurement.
{"defect": "a vacancy of O", "place": "9.3 Å from the electrode's outer plane at interface 1, in the monoclinic ZrO₂", "stack": "monoclinic ZrO₂(010) between TiN(001) electrodes with 5.5 more O per nm²", "series": ["A vacancy of O (3-fold in the interior), in a stack of monoclinic ZrO₂(010) between TiN(001) electrodes with 5.5 more O per nm², by its depth"], "model": "The clean cell has 300 atoms and an area of 108 Å², with sides of 10.7 and 10.8 Å. It repeats the electrode and the oxide with no vacuum, so it's a shorted capacitor with two interfaces, whose outer planes of metal are 22.0 Å apart. The electrode is 5 atomic planes of rock-salt TiN(001). It's strained by +3.3% and −2.3% in the plane, to fit the oxide, which has r²SCAN's lattice. The oxide has 6 O atoms beyond its formula for each interface. From interface 1 to 2, its planes of 8 cations have 14, 16, 16, 16, 16, 16, 16 and 14 O atoms before, between and after them. The learned potential PET-MAD annealed its faces from 2200 K, with springs that kept the electrode whole and the layers from mixing. r²SCAN took the lowest of 3 such stacks, tried 14 local disturbances on it (none of the last round lowered it by over 0.06 eV), and relaxed its atoms and period. It is one model, and a real interface has many structures.", "method": "Plane-wave PAW DFT, with waves that fade out about a cutoff of 510 eV and end at 561, a shifted 2×2×1 k-mesh and 0.2 eV of Gaussian smearing, extrapolated to none. The meta-GGA r²SCAN and the screened hybrid HSE06 each relaxed all the atoms, and the meta-GGA LAK is a single point on r²SCAN's structures. Each functional's last run had a search for lower electronic states, and a free spin unless a note says otherwise. A hybrid gives the oxide the widest gap of these, and is the least suited to the metal. The learned potential PET-MAD relaxed 9 starts at this site. r²SCAN relaxed 1 of the resulting forms and the unrelaxed site, and then the lowest with its ions moved as for a higher and a lower charge. HSE06 began from r²SCAN's lowest, from any near rival of another charge, from the unrelaxed site, and with those moves if a level lay near the Fermi level. Before r²SCAN's lowest form was chosen, another learned potential relaxed 64 distortions of the best so far, and r²SCAN relaxed 1 of the new forms that it gave. The lattice is the clean stack's. Every formation energy includes r²SCAN's step to a 4×4×1 mesh, which is +0.14 eV. The oxide's band edges are its bulk's in the same functional, lined up by the potential at its inner atoms. The cell is neutral, so any charge on the defect comes from the electrodes, whose Fermi level sets it. Every value is for this cell's 9.2 × 10¹³ defects per cm², with no correction to a lone defect. Inside the oxide that density favours smaller charges, lowers a positive defect's levels and raises a negative one's. No value has vibrations or temperature.", "known_errors": "Against 10 measured barriers for electrons, in stacks with stoichiometric interfaces, HSE06 was 1.34 eV off on average (42% of their size), mostly too low. That failed our check, as it did no better between like cases than predicting no change. Against 8 measured barriers for electrons, in stacks with oxidised interfaces, HSE06 was 0.80 eV off on average (25% of their size), mostly too low. That failed our check, as it did no better between like cases than predicting no change. A defect's shift of the barrier had the measured sign in 9 of 9 cases in HSE06, as a median over sites, though 7 of those medians were under 0.1 eV. No formation energy or size of a shift was checked. Where this model's barriers differ from a real gate's, a defect inside the oxide can take another charge there, and its energy differs by about its charge times that. In r²SCAN, doubling the cell's area (at one k-point) lowered the formation energies of charged defects inside the oxide by 0.07 to 0.21 eV in HfO₂ (four cases, averaging 3.5% of their mean size) and by 0.4 to 0.5 eV in SiO₂ (three, 23%). It moved two in amorphous Al₂O₃ by −0.1 and +0.7 eV, the second of which had rebuilt the small cell's glass, and two at an interface by up to 0.06 eV. A harder search, from other random starts, agreed within 0.02 eV in 22 of 23 sampled cases, and lowered one O vacancy in a glass by 1.4 eV (23%). Both used only PET-MAD. Further starts from another learned potential lowered 5 of 50 cases by over 0.1 eV, by a median of 0.4 eV (19%) and up to 4.8, and the method says whether this case had those. No search annealed, so a lower form can still be missed, above all in a glass.", "notes": ["In HSE06 charge +2 is as low, within 0.01 eV, and may well be the lower for a lone defect.", "In LAK charge +2 is only 0.10 eV higher, and may well be the lower for a lone defect.", "In r²SCAN charge +1 is only 0.01 eV higher.", "By a continuum model that is good to about a factor of two, with a charge of +2 its periodic copies raise the formation energy by roughly 0.3 eV, against a lone defect's between the same electrodes."], "conventions": "A formation energy exchanges atoms with O₂ molecules. Edges and peaks count from the Fermi level, and the near atoms' places from the defect, with z rising through the oxide from interface 1 to 2. The barrier runs from the Fermi level to the oxide's conduction edge, and HSE06's is for its own relaxed stack. The bands' shift fades towards a far electrode because the two are shorted. A peak is one in the density of Kohn–Sham states on the oxide's atoms near the defect, between −5 and +2.8 eV, and isn't a charge transition level. An orbital of both spins that lay wholly on those atoms would count as two states. The defect's charge state counts from the clean site, and is inferred from the count of electrons, the spin and the electrode's gain of Bader electrons, where those agree. Other charge states are given if they were found within 0.7 eV in r²SCAN, or 0.35 in HSE06. The electrode's gain is a tenth to four fifths of the charge, since the oxide's polarisation offsets part of it, and its outer layer can take part. The energy of moving this site's O atom elsewhere is the vacancy's formation energy plus that of the O in its new place, in a separate cell with r²SCAN's structure, so the two don't interact. A negative scavenging energy means that the electrode's interior would take it. An O that is added at the interface often takes another's site and pushes that one along it or into the oxide, so its energy depends on this model's structure.", "the_site_in_the_clean_stack_in_r²SCAN": [{"atom": "O185", "bonds_angstrom": ["Zr 2.04", "Zr 2.07", "Zr 2.15"], "bader_charge": -1.31}], "formation_energy_eV": {"HSE06": 5.92, "LAK": 5.97, "r²SCAN": 6.01}, "inferred_charge_state": {"HSE06": "+1", "LAK": "+1", "r²SCAN": "+2"}, "other_charge_states_found_eV_higher": {"HSE06": {"+2": 0.0}, "LAK": {"+2": 0.1}, "r²SCAN": {"+1": 0.01}}, "scavenging_energies_eV": {"on an inner site of the electrode's N, which is pushed towards the interface or into it": {"HSE06": 5.0, "LAK": 5.28, "r²SCAN": 5.15}, "in a vacancy of N that the electrode already has": {"HSE06": 1.47, "LAK": 1.25, "r²SCAN": 1.16}}, "moving_its_O_to_the_nearer_interface_eV": {"HSE06": 3.99, "LAK": 4.11, "r²SCAN": 4.09}, "electron_barrier_of_the_clean_interface_eV": {"HSE06": 1.65, "LAK": 1.42, "r²SCAN": 1.39}, "agreement_of_the_functionals": {"formation_energy": "the same sign in all, with a spread of 0.09 eV, or 2% of its mean size"}, "relaxed_structure": {"HSE06": {"bonds_angstrom": {"Zr201": {"O209": 2.05, "O213": 2.13, "O197": 2.13, "O217": 2.13, "O191": 2.14, "O195": 2.17}, "Zr177": {"O161": 2.02, "O168": 2.08, "O173": 2.12, "O189": 2.13, "O171": 2.21, "O194": 2.24}, "Zr181": {"O198": 2.05, "O173": 2.05, "O170": 2.11, "O195": 2.12, "O165": 2.21, "O192": 2.24}}, "distances_across_the_vacancy_angstrom": {"Zr177–Zr181": {"now": 3.47, "clean": 3.34}, "Zr201–Zr181": {"now": 3.62, "clean": 3.43}, "Zr201–Zr177": {"now": 4.14, "clean": 3.91}}, "largest_move_of_a_host_atom_angstrom": {"within 5 Å": 0.2, "beyond": 0.06}, "near_atoms_angstrom": {"Zr201": [-1.01, 1.14, 1.52], "Zr177": [-0.05, -1.83, -1.2], "Zr181": [1.77, 1.1, -0.79], "O195": [0.47, 2.27, 0.42], "O173": [1.56, -0.63, -1.87], "O197": [-2.56, -0.03, 0.65], "O198": [2.6, 0.01, 0.73], "O209": [-0.94, -0.65, 2.51], "O161": [-1.08, -0.64, -2.46], "O194": [1.34, -2.61, 0.36], "O165": [0.3, 1.94, -2.21], "O189": [-1.31, -2.65, 0.32], "O191": [-2.18, 2.47, 0.33], "O213": [0.31, 2.0, 2.96], "Zr206": [2.6, -1.71, 1.88], "Zr179": [-0.94, 3.35, -1.2], "Zr205": [-2.7, -1.72, 1.87], "O192": [3.17, 2.47, 0.29], "O168": [1.18, -3.09, -2.31], "O171": [-1.5, -3.15, -2.23], "O170": [2.96, 2.02, -2.26], "O217": [-2.35, 1.96, 2.97]}}, "r²SCAN": {"bonds_angstrom": {"Zr201": {"O209": 2.03, "O217": 2.05, "O213": 2.11, "O197": 2.14, "O191": 2.15, "O195": 2.15}, "Zr177": {"O161": 2.01, "O168": 2.03, "O189": 2.11, "O173": 2.12, "O171": 2.14, "O194": 2.2}, "Zr181": {"O173": 2.04, "O170": 2.04, "O198": 2.06, "O195": 2.11, "O165": 2.18, "O192": 2.2}}, "distances_across_the_vacancy_angstrom": {"Zr177–Zr181": {"now": 3.66, "clean": 3.34}, "Zr201–Zr181": {"now": 3.82, "clean": 3.43}, "Zr201–Zr177": {"now": 4.36, "clean": 3.92}}, "largest_move_of_a_host_atom_angstrom": {"within 5 Å": 0.39, "beyond": 0.12}}, "r²SCAN's other form, which is the lowest in LAK": {"bonds_angstrom": {"Zr201": {"O209": 2.05, "O213": 2.13, "O217": 2.14, "O197": 2.14, "O191": 2.15, "O195": 2.17}, "Zr177": {"O161": 2.02, "O168": 2.09, "O173": 2.13, "O189": 2.13, "O171": 2.22, "O194": 2.23}, "Zr181": {"O198": 2.05, "O173": 2.05, "O170": 2.11, "O195": 2.13, "O165": 2.21, "O192": 2.23}}, "distances_across_the_vacancy_angstrom": {"Zr177–Zr181": {"now": 3.47, "clean": 3.34}, "Zr201–Zr181": {"now": 3.6, "clean": 3.43}, "Zr201–Zr177": {"now": 4.11, "clean": 3.92}}, "largest_move_of_a_host_atom_angstrom": {"within 5 Å": 0.2, "beyond": 0.05}}}, "other_minima_without_the_electronic_search": {"r²SCAN": [{"eV_higher": 1.27}]}, "electrons": {"HSE06": {"oxide_edges_nearest_the_defect_in_the_clean_stack_eV": {"valence": -3.53, "conduction": 1.68}, "those_edges_as_the_layer_of_defects_shifts_them_eV": {"valence": -3.81, "conduction": 1.4}, "peaks_that_it_adds_in_that_gap": [{"eV": -0.78, "state": "filled", "states_on_the_near_atoms": 0.9, "mostly_on": ["Zr177", "Zr181", "Zr201"]}, {"eV": 1.17, "state": "empty", "states_on_the_near_atoms": 0.8, "mostly_on": ["Zr177", "Zr181", "Zr201"]}], "bader_electrons_gained_by_the_electrode": 0.39, "bader_charges": {"Zr201": 2.59, "Zr177": 2.46, "Zr181": 2.5}, "their_changes_from_the_clean_stack": {"Zr201": -0.14, "Zr177": -0.27, "Zr181": -0.23}, "spin_on_the_near_atoms_muB": 0.89, "shift_of_the_oxide's_bands_eV_by_distance_from_that_interface": {"4 Å": -0.14, "8 Å": -0.26, "12 Å": -0.27, "15 Å": -0.19, "18 Å": -0.09}}, "LAK": {"oxide_edges_nearest_the_defect_in_the_clean_stack_eV": {"valence": -2.81, "conduction": 1.47}, "those_edges_as_the_layer_of_defects_shifts_them_eV": {"valence": -3.09, "conduction": 1.19}, "peaks_that_it_adds_in_that_gap": [{"eV": -0.61, "state": "filled", "states_on_the_near_atoms": 0.9, "mostly_on": ["Zr177", "Zr181", "Zr201"]}, {"eV": 0.89, "state": "empty", "states_on_the_near_atoms": 0.8, "mostly_on": ["Zr177", "Zr181", "Zr201"]}], "bader_electrons_gained_by_the_electrode": 0.37, "bader_charges": {"Zr201": 2.56, "Zr177": 2.44, "Zr181": 2.5}, "their_changes_from_the_clean_stack": {"Zr201": -0.16, "Zr177": -0.29, "Zr181": -0.23}, "spin_on_the_near_atoms_muB": 0.89, "shift_of_the_oxide's_bands_eV_by_distance_from_that_interface": {"4 Å": -0.15, "8 Å": -0.26, "12 Å": -0.27, "15 Å": -0.19, "18 Å": -0.09}}, "r²SCAN": {"oxide_edges_nearest_the_defect_in_the_clean_stack_eV": {"valence": -2.71, "conduction": 1.44}, "those_edges_as_the_layer_of_defects_shifts_them_eV": {"valence": -3.29, "conduction": 0.87}, "peaks_that_it_adds_in_that_gap": [{"eV": 0.59, "state": "empty", "states_on_the_near_atoms": 1.6, "mostly_on": ["Zr177", "Zr181", "Zr201"]}], "bader_electrons_gained_by_the_electrode": 0.73, "bader_charges": {"Zr201": 2.64, "Zr177": 2.62, "Zr181": 2.65}, "their_changes_from_the_clean_stack": {"Zr201": -0.04, "Zr177": -0.06, "Zr181": -0.04}, "spin_on_the_near_atoms_muB": 0.0, "shift_of_the_oxide's_bands_eV_by_distance_from_that_interface": {"4 Å": -0.3, "8 Å": -0.53, "12 Å": -0.54, "15 Å": -0.38, "18 Å": -0.2}}}, "run_times": ["search of the defect's forms with the learned potential PET-MAD, 5 runs (299 to 301 atoms): 90 to 532 s each on 16 vCPUs (AMD EPYC, Intel Xeon).", "relaxation with r²SCAN, 19 runs (299 to 301 atoms): 106 to 975 s each on 16 vCPUs (AMD EPYC, Intel Xeon).", "single point with r²SCAN, 13 runs (299 to 301 atoms): 220 to 1,234 s each on 32 vCPUs (AMD EPYC, Intel Xeon).", "relaxation with r²SCAN, 5 runs (299 atoms): 450 to 1,473 s each on 32 vCPUs (AMD EPYC).", "relaxations with a learned potential, and not DFT, 5 runs (299 to 301 atoms): 10 to 16 s each on one shared H100.", "single point with HSE06, 6 runs (299 to 301 atoms): 222 to 799 s each on one H200.", "relaxation with HSE06, 5 runs (299 to 300 atoms): 44 to 140 s each on one H200.", "single point with HSE06, 2 runs (299 to 300 atoms): 219 to 235 s each on one H100.", "single point with LAK, 7 runs (299 to 301 atoms): 577 to 1,217 s each on 32 vCPUs (AMD EPYC).", "survey of an interstitial's places with the learned potential PET-MAD, 2 runs (301 atoms): 119 to 309 s each on 16 vCPUs (AMD EPYC).", "single point with PBEsol, 5 runs (299 to 301 atoms): 418 to 937 s each on 32 vCPUs (AMD EPYC)."]}